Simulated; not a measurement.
{"formula": "CuMn(PO4)2", "space_group": "P2_1/m", "property": "lattice thermal conductivity", "of": {"temperature_K": 600}, "method": {"name": "the phonons' Boltzmann equation with three-phonon, four-phonon and isotope scattering but none by electrons or spins, and wave-like tunnelling between branches, on forces from r²SCAN+U", "program": "The DFT code, phono3py 4.13 and FourPhonon 1.3, with our own scripts for the force constants", "known_error": "In our test of r²SCAN near 300 K on 7 crystals with such strongly damped phonons, it was typically a factor of 1.4 from the measured value, and mostly too low. None of those was a metal or a magnet, or held hydrogen."}, "notes": ["The crystal is taken as perfectly ordered, and any mixing of its elements on one kind of site, as in a solid solution, would usually lower the conductivity, and greatly if their masses differ widely.", "The conductivity is a mean over directions, for the perfect lattice as it is at 0 K, whether or not that survives to this temperature.", "The force constants were fitted to the forces in 70 randomly displaced supercells, without the long-range forces of Born charges, which need a gap.", "The forces are those of the ferromagnetic state that was calculated, at 0 K. Heat that the spins carry is left out, and so is their scattering of phonons. That scattering would lower the lattice's part, above all where the spins are disordered.", "The strongest bonds set the cubic forces' share, which says little of a loosely held atom.", "The carriers' medians are weighted by the heat that each mode carries, and that of the free path needn't be the product of the other two. These medians follow whichever modes still carry the heat, so more scattering can raise them.", "The carriers' speed along a direction is only its part that way, and the figures that name no direction are of the mean.", "Branches are counted from the lowest at each wavevector.", "The phonons' mesh has 315 wavevectors, and a listed mode's share of the heat is that of all its equivalent wavevectors together. The modes nearest Γ also stand for the longer waves that the mesh misses, so their shares, and those of the lowest frequencies, depend on the mesh. The four-phonon rates are sampled at random, so the lifetime and share of a mode that is scattered mostly that way can be far off.", "Tunnelling between branches is in the conductivity, and is left out of the shares of the heat and of the medians.", "An element's sites are numbered in the order in which the structure lists them.", "The heat capacity and the diffusivity too are the vibrations' alone.", "The supercells' electrons are smeared by 0.2 eV, which weakens any anomaly that comes from the Fermi surface.", "Wavevectors q are in the reciprocal axes of the conventional cell.", "The remaining notes are on the crystal's structure and ground state.", "r²SCAN binds monovalent Cu in oxides too weakly against divalent Cu and the metal, by about 0.1 eV for each Cu atom in our test against measurement. So it makes Cu₂O unstable against CuO and Cu, though the real one is stable.", "r²SCAN+U can choose the wrong magnetic order, or give one to a crystal that really has none."], "caution": "Some of these results are doubtful; see the notes after them.", "values": {"conductivity_W_per_m_K": 1.8, "conductivity_by_axis_W_per_m_K": {"a": 0.93, "b": 2.4, "c": 2.0}, "isotopically_pure_conductivity_W_per_m_K": 1.8, "conductivity_in_100_nm_grains_W_per_m_K": 1.7, "conductivity_by_axis_within_one_100_nm_grain_W_per_m_K": {"a": 0.85, "b": 2.4, "c": 1.8}, "frequency_below_which_heat_is_carried_in_100_nm_grains_cm-1": {"50%": 87, "90%": 362}, "percent_of_heat_by_the_lowest_three_branches_in_100_nm_grains": 46, "lattice_thermal_diffusivity_mm2_per_s": 0.61, "isochoric_heat_capacity_MJ_per_m3_K": 2.96, "heat_carriers": {"median_free_path_nm": 3.2, "median_speed_km_per_s": 2.6, "median_lifetime_ps": 1.1, "percent_of_heat_capacity_that_carries_half_the_heat": 1.7}, "heat_carriers_along_the_best_direction": {"median_speed_km_per_s": 2.2, "median_lifetime_ps": 0.63, "percent_of_heat_capacity_that_carries_half_the_heat": 2.9}, "heat_carriers_along_the_worst_direction": {"median_speed_km_per_s": 1.6, "median_lifetime_ps": 3.0, "percent_of_heat_capacity_that_carries_half_the_heat": 0.32}, "frequency_below_which_heat_is_carried_cm-1": {"50%": 73, "90%": 351}, "percent_of_heat_by_frequency_cm-1": {"0 to 50": 34, "50 to 100": 26, "100 to 150": 10, "150 to 200": 7, "200 to 250": 5, "250 to 300": 5, "300 to 350": 3, "350 to 400": 4, "400 to 450": 2, "over 450": 4}, "percent_of_heat_by_branch": {"1": 17, "2": 19, "3": 14, "4": 5, "5": 3, "6": 4, "7 to 72": 37}, "modes_that_carry_the_most_heat": [{"branch": 1, "at": "q = (0, 0, 1/5)", "equivalent_wavevectors": 2, "frequency_cm-1": 20, "speed_km_per_s": 2.9, "lifetime_ps": 31, "percent_of_heat": 3.3}, {"branch": 3, "at": "q = (0, 0, 1/5)", "equivalent_wavevectors": 2, "frequency_cm-1": 35, "speed_km_per_s": 5.0, "lifetime_ps": 7.8, "percent_of_heat": 2.4}, {"branch": 2, "at": "q = (0, 1/7, 0)", "equivalent_wavevectors": 2, "frequency_cm-1": 29, "speed_km_per_s": 3.6, "lifetime_ps": 10.0, "percent_of_heat": 2.0}, {"branch": 3, "at": "q = (1/9, 0, 0)", "equivalent_wavevectors": 2, "frequency_cm-1": 29, "speed_km_per_s": 4.2, "lifetime_ps": 8.0, "percent_of_heat": 2.0}, {"branch": 2, "at": "q = (1/9, 0, 0)", "equivalent_wavevectors": 2, "frequency_cm-1": 24, "speed_km_per_s": 3.1, "lifetime_ps": 14, "percent_of_heat": 2.0}, {"branch": 2, "at": "q = (1/9, 0, −1/5)", "equivalent_wavevectors": 2, "frequency_cm-1": 26, "speed_km_per_s": 3.0, "lifetime_ps": 17, "percent_of_heat": 1.9}, {"branch": 2, "at": "q = (0, 1/7, 1/5)", "equivalent_wavevectors": 4, "frequency_cm-1": 43, "speed_km_per_s": 4.2, "lifetime_ps": 4.0, "percent_of_heat": 1.8}, {"branch": 2, "at": "q = (1/9, 1/7, 0)", "equivalent_wavevectors": 4, "frequency_cm-1": 38, "speed_km_per_s": 3.8, "lifetime_ps": 4.5, "percent_of_heat": 1.6}], "heat_capacity_weighted_anharmonic_linewidth_percent_of_frequency": 5.9, "that_linewidth_without_four_phonon_scattering_percent": 3.9, "cubic_forces_at_classical_thermal_displacements_percent_of_harmonic": 20, "four_phonon_percent_of_heat_carrying_phonons_scattering": 25, "tunnelling_percent_of_conductivity": 35}, "structure": {"cell": {"a": 4.964, "b": 5.946, "c": 9.892, "beta": 93.66}, "sites": [["Cu", "2e", 0.1397, 0.25, 0.1922], ["Mn", "2e", 0.4255, 0.25, 0.7024], ["P", "2e", 0.5922, 0.25, 0.3975], ["P", "2e", 0.9457, 0.25, 0.8899], ["O", "2e", 0.2443, 0.25, 0.866], ["O", "2e", 0.2831, 0.25, 0.3657], ["O", "2e", 0.635, 0.25, 0.5521], ["O", "2e", 0.9068, 0.25, 0.0423], ["O", "4f", 0.219, 0.5547, 0.1802], ["O", "4f", 0.2757, 0.544, 0.6643]], "relaxed_in": "r²SCAN+U (U = 1.7 eV on Mn)", "starting_structure": "a calculated one from the Materials Project"}, "ground_state": {"method": "r²SCAN+U", "program": "dft", "energy_above_hull_meV_per_atom": 52, "magnetic_order": "ferromagnetic", "kind_of_order_is_decided_in_this_method": false}, "notes_on_the_results": {"notes": ["In r²SCAN+U the crystal has no gap, or one of under 0.1 eV. Heat that electrons carry, which is most of a good metal's, is left out, and so is their scattering of phonons. In our test, InAs, InSb and black phosphorus, whose calculated gaps are under 0.1 eV, came within 13% of their measured conductivities. Cu, TiC and θ-TaN came within 15% of the lattice's part in published calculations that have that scattering, but W was 4 times as high. Al was about 2 to 3.5 times as high as published even without it. TiN, HfN, TaC and NbC, which were checked for their high values, were 4 to 9 times as high as published lattice parts.", "The conductivity would be 28% higher without four-phonon scattering, and 1% lower in the relaxation-time approximation.", "Our own correction for the longest sound waves, which phono3py's mesh samples poorly, gives 8% of the conductivity.", "The grains' walls are taken to scatter every phonon. The conductivity in grains includes 0.63 W/(m K) of tunnelling, which was calculated again with the walls' scattering added to the modes' widths. The values by axis within one grain include tunnelling.", "Tunnelling isn't calculated again for the mean values without four-phonon scattering and with one isotope of each element, but is held at 0.63 W/(m K).", "By the fitted force constants, the lowest optical mode at Γ is 59 cm⁻¹, moving the atoms mostly along a, with 44% of its kinetic energy on O (16% on O5 and 15% on O6), 21% on Cu, 19% on Mn and 15% on P; and the lowest mode of the waves that double the cell, at q = (0, 0, 1/2), is 44 cm⁻¹, moving the atoms mostly along a, with 42% of its kinetic energy on O (14% on O5 and 12% on O6), 25% on Cu, 18% on P (12% on P2) and 15% on Mn. A mode can be low because its atoms are heavy, so these shares needn't show which atom is held most loosely.", "At 600 K its phonons are strongly damped. Heat then also shifts their frequencies, which is left out, and can change the value by a third or more.", "A separate calculation of its harmonic spectrum, by frozen waves, found no imaginary mode at its own wavevectors.", "The remaining notes are on the crystal's structure and ground state.", "The magnetic order is undecided, since the lowest states are too close to rank with confidence.", "The gap depends on the order: in r²SCAN+U and on the same k-points, another state, with opposed spins and no net moment, has a gap of 0.26 eV.", "The crystal comes out as a metal with its U, which suits insulators: a U favours moments, and an order of charges or orbitals that would open a gap can be missed."]}, "run_times": {"this_property": ["Drawing of randomly displaced supercells: 3 s on 4 vCPUs (AMD EPYC).", "r²SCAN+U single point, 74 runs (spin-polarised): from 54 s (72 atoms, 36 k-points) to 32 min (120 atoms, 20 k-points) on 16 vCPUs, summing to 5.6 h.", "phono3py and FourPhonon, phonon Boltzmann transport with three-phonon scattering and randomly sampled four-phonon processes, after a fit of force constants to given forces (24 atoms, 315 three-phonon q-points): 7.8 min on 16 vCPUs (AMD EPYC).", "Together these used 92 vCPU-hours."]}}